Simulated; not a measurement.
{"formula": "IrMoO6", "space_group": "P2_1/c", "property": "altermagnetism and spin splitting", "method": {"name": "r²SCAN", "program": "The DFT code and BoltzTraP2 26.3.1", "known_error": "Its classing of a given order agreed with a second analysis for all 137 antiferromagnets in our tests, and r²SCAN overstated the largest splitting by 40% in the one metal that we set against photoemission (Yang et al., arXiv:2405.12575)."}, "notes": ["Those differ slightly, which adds to the error of any difference between the runs, and can by itself fail a check.", "These values belong to the calculated collinear order, which may well not be the real one, and another order would have others.", "A mean splitting is over a k-mesh with points where symmetry allows no splitting, which in our tests made it typically 5% too low, and can hide most of a small one.", "The remaining notes are on the crystal's structure and ground state.", "Without a U, r²SCAN can turn an insulating oxide or halide with moments into a metal.", "The magnetic orders were compared without spin–orbit coupling, which is strong on Ir, and can change which is lowest.", "r²SCAN can give a metal moments that are too large, or that the real one lacks, and can choose the wrong order."], "structure": {"cell": {"a": 5.203, "b": 5.255, "c": 9.076, "beta": 124.97}, "sites": [["Ir", "2a", 0, 0, 0], ["Mo", "2d", 0.5, 0, 0.5], ["O", "4e", 0.1799, 0.2101, 0.472], ["O", "4e", 0.2625, 0.709, 0.4718], ["O", "4e", 0.3053, 0.0081, 0.2494]], "relaxed_in": "r²SCAN", "starting_structure": "a calculated one from the Alexandria database"}, "values": {"is_altermagnet": true, "largest_spin_moment_within_a_sphere_μB": 0.56, "wave_type": "d", "mean_splitting_in_the_top_1_eV_of_filled_states_eV": 0.014, "mean_splitting_in_the_bottom_1_eV_of_empty_states_eV": 0.012, "largest_splitting_in_those_filled_states_eV": 0.094, "largest_spin_polarisation_of_a_current_percent": null, "is_clearly_below_other_sorts_of_order": false}, "ground_state": {"method": "r²SCAN", "program": "dft", "energy_above_hull_meV_per_atom": 123, "magnetic_order": "antiferromagnetic"}, "notes_on_the_results": {"notes": ["In the calculated order, spins are parallel out to 5.20 Å, and opposed in 4/5 of the Ir–Ir pairs at 5.25 Å and in none at 7.39 Å. The real crystal's pattern can be another.", "It is an altermagnet, of d-wave type. No translation or inversion takes one spin's atoms to the other's, but a twofold screw rotation does. So the two spins' bands are split, with a sign that changes across two surfaces through Γ. Of the orders that were searched, the best that isn't an altermagnet lies within 4 meV per Ir of it, which is too close to rank. That compares the best order of each sort on the structure and k-points of the search's rougher runs, and so leaves out what each gains by relaxing. Some planes of its magnetic atoms lie 4.3 Å apart, and with the spins reversed in every other period across those it would be no altermagnet. That order couldn't be compared, since a run failed or didn't keep the moments.", "The splittings leave out spin–orbit coupling, and are between each band and the same band of the other spin at its k-point. The largest splitting found in the top 1 eV of the filled states is 0.094 eV, between −0.50 and −0.40 eV from the Fermi level, at a point near k = (0.28, 0.17, −0.69). Bands are paired in order of energy, which understates a splitting where they cross. By BoltzTraP2, at 300 K and with one relaxation time for both spins, a current is polarised by 1% at most, which is less than the k-mesh resolves. Here k is in the reciprocal axes of the conventional cell. Spin–orbit coupling can quench or turn the moments of Ir, so the real order is unsure.", "The remaining notes are on the crystal's structure and ground state.", "Spin–orbit coupling takes the ground state's density of states at the Fermi level from 0.15 to 0.21 per eV per atom."]}, "run_times": {"this_property": ["BoltzTraP2, band interpolation and Boltzmann transport for one spin (16 atoms, 6 bands, 487 irreducible k-points): 5 s on 16 vCPUs (AMD EPYC).", "r²SCAN single point, 2 runs (spin-polarised): 15 s (16 atoms, 192 k-points) and 68 s (32 atoms, 96 k-points) on 16 vCPUs (AMD EPYC).", "r²SCAN single point (32 atoms, 96 k-points, spin-polarised): 3.5 min on 16 vCPUs (AMD EPYC).", "Together these used 79 vCPU-minutes."]}}